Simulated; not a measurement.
{"formula": "Fe2Pt6B", "space_group": "Fm-3m", "property": "magnetic ground state among collinear orders", "method": {"name": "r²SCAN", "program": "dft", "known_error": "On metals of V to Ni other than oxides and halides in our tests, it told rightly whether a magnet has a net moment or is an antiferromagnet in 82 of 96, made strong magnets' net moments 14% too large on average, and gave moments to 13 of 22 that have no magnetic order. Its competing phases and elements may have used any of our builds. Put on one zero, their energies agreed within 0.13 meV per atom in nine of ten, but about one magnetic run in fifty ended in another state."}, "notes": ["The moments are spins alone, and a site's is that within a sphere whose radius is about 0.4 of its atom's shortest bond.", "The values with spin–orbit coupling rest on a further run, with no atom moved and the spins started along c. All the others leave it out.", "r²SCAN puts the magnetic metals Cr, Fe and Co too low in energy beside many of their compounds, so one that has been made can seem unstable, most of all where that element is among its competing phases.", "Plain r²SCAN's moments in the antiferromagnetic metals that we tested were about right where the measured ones are large, but 1 to 2 μB too high where those are about 2 μB or less. Plain r²SCAN also gives moments, small or large, to many metals that have no magnetic order."], "caution": "Some of these results are doubtful; see the notes after them.", "structure": {"cell": {"a": 8.013}, "sites": [["Fe", "8c", 0.25, 0.25, 0.25], ["Pt", "24e", 0.2574, 0, 0], ["B", "4a", 0, 0, 0]], "relaxed_in": "r²SCAN", "starting_structure": "a calculated one from the Alexandria database"}, "values": {"magnetic_order": "antiferromagnetic", "kind_of_order_is_decided_in_this_method": true, "net_moment_μB_per_formula_unit": 0.0, "site_moments_μB": {"Fe": [3.61, -3.61], "Pt": [0.13, -0.13, 0.0]}, "with_spin_orbit": {"sizes_of_spin_moments_μB": {"Fe": 3.59}}, "without_it_on_the_same_k_points": {"sizes_of_spin_moments_μB": {"Fe": 3.61}}, "list_of_orders_from_another_structure_or_filling": [{"order": "the ground state's order (spins opposed in 1/3 of the Fe–Fe pairs at 4.01 Å)", "energy_meV_per_magnetic_atom": -129}, {"order": "spins opposed in 2/3 of the Fe–Fe pairs at 4.01 Å", "energy_meV_per_magnetic_atom": -125}, {"order": "spins opposed in half of the Fe–Fe pairs at 4.01 Å", "energy_meV_per_magnetic_atom": -61}, {"order": "spins opposed in all of the Fe–Fe pairs at 4.01 Å", "energy_meV_per_magnetic_atom": -21}, {"order": "parallel spins", "energy_meV_per_magnetic_atom": 0}]}, "ground_state": {"method": "r²SCAN", "program": "dft", "energy_above_hull_meV_per_atom": 45}, "notes_on_the_results": {"notes": ["By their coarse meshes of k-points, the list's energies can be several meV off.", "The runs in the list of orders had another structure, spin state or filling of the orbitals than the ground state, so their energies don't measure the coupling of its spins.", "Spins are opposed in 1/3 of the Fe–Fe pairs at 4.01 Å and in 2/3 at 5.67 Å. The spins form alternating (100) layers, 4.0 Å apart.", "This is the lowest state found from seven collinear starts. The list's distances and energies, per Fe, are from rougher runs with fewer k-points, on the structure to which parallel spins first relaxed. With the two compared states relaxed and with the full k-points, this state lies 102 meV per Fe below parallel spins. The list leaves out the state without moments, which lies at +2430.", "Parallel spins gain 29 meV per Fe by a distortion that changes the crystal's symmetry, to which an opposed order led, and the comparison allows for that.", "In its magnetic order, a distortion strains the crystal by up to 0.6%, which is averaged out in the structure that is given."]}}